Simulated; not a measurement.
{"formula": "W5Mo6Al", "space_group": "Immm", "property": "orbital make-up of the electronic states", "method": {"name": "r²SCAN, with Löwdin's projections of the states", "program": "our DFT code", "known_error": "In our tests on 61 crystals, our DFT code and VASP agreed within 0.05 eV on a centre and 1 point on a share nine times in ten, but another choice of orbitals often changes a share by 10 to 60% of itself, and typically moves a centre by 0.1 eV, or by 0.3 for an early metal's d and 0.7 for a metal's p."}, "notes": ["Our DFT code projects the states on free atoms' orbitals, made orthogonal by Löwdin's method, and our own script averages over energy, so counts and shares are approximate.", "A shell's centre is the mean energy of the middle 80% of its filled states, over all its element's atoms, and its marks are the means around their 10% and 90% points. Its count includes its share of the bonds, so a formally empty shell has one too.", "Energies are from the Fermi level, and states are counted down to −17 eV. A shell may have gaps between its marks, so its centre is a mean and needn't be a level. Weight in a distant band can pull a mark far out, and the centre too.", "Densities of states are of both spins, and are converged to about 5%, except beside narrow peaks and in dips. Those at the Fermi level are averaged over about 0.1 eV, so beside a steep edge they take in its tail.", "The rest of the states lies in shells that aren't named, such as most elements' outer s, or in no orbital, as between the atoms. Most metals' empty p shells aren't projected on, so their neighbours' counts and shares take in part of that weight.", "These states are calculated without spin–orbit coupling, which would split W 5d."], "structure": {"cell": {"a": 4.453, "b": 6.319, "c": 13.345}, "sites": [["W", "2a", 0, 0, 0], ["W", "4i", 0, 0, 0.3376], ["W", "4j", 0.5, 0, 0.1675], ["Mo", "4h", 0, 0.2545, 0.5], ["Mo", "8l", 0, 0.2481, 0.1683], ["Al", "2d", 0.5, 0, 0.5]], "relaxed_in": "r²SCAN", "starting_structure": "a calculated one from the Alexandria database"}, "values": {"filled_shells": {"W 5d": {"electrons_per_atom": 4.8, "centre_eV": -2.91, "lower_mark_eV": -4.9, "upper_mark_eV": -1.2}, "Mo 4d": {"electrons_per_atom": 5.3, "centre_eV": -2.76, "lower_mark_eV": -5.0, "upper_mark_eV": -0.7}, "Al 3p": {"electrons_per_atom": 2.3, "centre_eV": -3.29, "lower_mark_eV": -5.8, "upper_mark_eV": -0.9}}, "states_at_the_fermi_level_per_eV_per_atom": 0.65, "mean_states_per_eV_per_atom_in_ranges_from_the_fermi_level": {"−1.5 to 0 eV": 0.71, "−0.3 to 0 eV": 0.71, "0 to 0.3 eV": 0.6, "0 to 1.5 eV": 0.56}, "shares_at_the_fermi_level_percent": {"Mo 4d": 68, "W 5d": 18, "Al 3p": 3, "the rest": 12}, "states_at_the_fermi_level_per_eV_per_atom_of_its_element": {"W 5d": 0.28, "Mo 4d": 0.88, "Al 3p": 0.23}}, "ground_state": {"method": "r²SCAN", "program": "our DFT code", "energy_above_hull_meV_per_atom": 68, "magnetic_order": "none"}, "notes_on_the_results": {"notes": ["Within 1.5 eV of the Fermi level the density of states, per eV and atom and averaged over about 0.1 eV, is highest (1.18) at the lower end of that range. Within 1.5 eV of the Fermi level it is lowest (0.34) at +0.65 eV."]}, "run_times": {"this_property": ["Our DFT code, r²SCAN single point with density of states (12 atoms, 9×9×9 k-mesh, 16×16×16 k-mesh for the density of states): 57 s on 16 vCPUs (AMD EPYC)."]}}